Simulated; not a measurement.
{"formula": "CaGeO3", "space_group": "P-1", "property": "refractive index and optical absorption", "method": {"name": "r²SCAN by independent particles, moved to HSE06's gap, without excitons, local fields, phonons or spin–orbit coupling", "program": "dft", "known_error": "In our tests on 54 crystals with direct gaps over 1.2 eV, it missed the refractive index measured below the gap by 3% on average, while Abbe numbers were about a quarter too high, and absorption near the edge was often only half the measured."}, "notes": ["The remaining notes are on the crystal's structure and ground state.", "A crystal with this formula and space group has been made, but this one began from another, predicted structure, and needn't have the same arrangement of atoms.", "The gap in r²SCAN is typically 20 to 30% too narrow, by our tests."], "structure": {"cell": {"a": 6.835, "b": 6.846, "c": 9.399, "alpha": 84.84, "beta": 70.65, "gamma": 77.32}, "sites": [["Ca", "2i", 0.0652, 0.4325, 0.1678], ["Ca", "2i", 0.2436, 0.2746, 0.4924], ["Ca", "2i", 0.2821, 0.8932, 0.8681], ["Ge", "2i", 0.1505, 0.9091, 0.2162], ["Ge", "2i", 0.2781, 0.7748, 0.4965], ["Ge", "2i", 0.4786, 0.4427, 0.8093], ["O", "2i", 0.0288, 0.2451, 0.7408], ["O", "2i", 0.0905, 0.1015, 0.0964], ["O", "2i", 0.0947, 0.6247, 0.5651], ["O", "2i", 0.1984, 0.9793, 0.3776], ["O", "2i", 0.2246, 0.5455, 0.9171], ["O", "2i", 0.3617, 0.8837, 0.6165], ["O", "2i", 0.3737, 0.3717, 0.2286], ["O", "2i", 0.4096, 0.7788, 0.104], ["O", "2i", 0.4803, 0.358, 0.634]], "relaxed_in": "r²SCAN", "starting_structure": "a calculated one from the Alexandria database"}, "values": {"refractive_index_at_long_wavelengths": 1.74, "electronic_permittivity": 3.02, "refractive_index_at_589_nm": 1.76, "refractive_index_at_589_nm_by_polarisation": {"at 50° from b": 1.75, "at 40° from c": 1.76, "at 32° from a": 1.77}, "birefringence_at_long_wavelengths": 0.011, "birefringence_at_589_nm": 0.012, "abbe_number": 49, "onset_of_direct_absorption_at_1_per_μm_eV": 5.33, "onset_above_band_gap_eV": 0.1, "onset_of_direct_absorption_at_10_per_μm_eV": 6.24, "direct_absorption_at_589_nm_per_μm": 0, "efficiency_of_an_ideal_solar_cell_0.5_μm_thick_by_direct_absorption_percent": 0.0}, "ground_state": {"method": "r²SCAN", "program": "dft", "energy_above_hull_meV_per_atom": 21, "magnetic_order": "none"}, "notes_on_the_results": {"notes": ["Every transition is moved up by 1.09 eV, which makes the least direct gap 5.23 eV, as in HSE06. That is also its band gap, to within 0.02 eV.", "The transition across r²SCAN's least direct gap, at Γ, is weak: its Kane energy 2|p|²/m is 0.58 eV, as a mean over polarisations. The first transition at that point whose mean Kane energy is 1 eV or more lies 0.06 eV higher.", "Some polarisation reaches 1 per μm at 5.27 eV, and at 5.62 eV all of them do, a spread of 0.35 eV. The first polarisation lies at 36° from b and the last at 39° from b, 73° apart.", "The onsets share the error of HSE06's gap. In our tests on crystals other than halides to which it gave 4 to 6 eV, HSE06 missed 14 measured band gaps by 0.4 eV on average, nearly always too narrow, and 28 edges of absorption by as much, either way.", "The remaining notes are on the crystal's structure and ground state.", "The crystal lies 21 meV per atom above another structure of this formula, one from the Materials Project in space group I4_1/a."]}, "run_times": {"this_property": ["HSE06 single point with band energies (30 atoms, 18 k-points, bands at 8 k-points): 38 s on 16 vCPUs (AMD EPYC).", "r²SCAN single point with independent-particle optics (30 atoms, 48 k-points, 244 bands, k·p interpolation between the k-points): 50 s on 16 vCPUs (AMD EPYC).", "r²SCAN single point with independent-particle optics (30 atoms, 48 k-points, 1 k-point for the optics, 81 empty bands): 25 s on 16 vCPUs (AMD EPYC).", "Together these used 30 vCPU-minutes."]}}